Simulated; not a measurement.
{"formula": "TeO2", "space_group": "Pbca", "property": "surface energy and band edges", "of": {"face": "(1 0 0)", "termination": "Te, with O at 0.63 Å beneath it as cut"}, "method": {"name": "r²SCAN+rVV10 on a slab, with HSE06 for the band edges that are marked so", "program": "dft", "known_error": "In our tests on ten faces, ionisation energies were on average 0.4 eV off in HSE06 and 0.8 in r²SCAN, and up to 1.1 and 1.7 too low (MgO), and seven faces' affinities 0.3 and 0.4 eV off on average, and up to 0.9 and 1.2; the surface energy is untested."}, "notes": ["The band edges are the crystal's own, and leave out the face's states in the gap.", "Layers, chains or molecules can stay where the learned potential left them, with forces under the limit, so the outer atoms' moves are unsure.", "The cut breaks 5.9 Te–O (2.15 Å) bonds per nm², for the two new faces together.", "The slab is bare and stoichiometric. A learned potential (PET-OMat) chose its cut and starting positions, from which r²SCAN+rVV10 relaxed it, with its middle held. A reconstruction may have been missed.", "The values leave out spin–orbit coupling.", "The remaining notes are on the crystal's structure and ground state.", "A real form can lie above another if it is made at high pressure or temperature. DFT can also misrank two forms, as r²SCAN puts rutile above anatase, and hcp Co above bcc.", "The gap in r²SCAN+rVV10 is typically 20 to 30% too narrow, by our tests."], "values": {"surface_energy_J_per_m2": 0.55, "ionisation_energy_eV": 5.25, "electron_affinity_eV": 2.69, "ionisation_energy_hse06_eV": 5.66, "electron_affinity_hse06_eV": 2.37, "gap_at_face_eV": 2.41, "filled_surface_states_above_valence_top_eV": 0.15, "tensile_surface_stress_averaged_over_directions_N_per_m": -0.4, "outer_atoms_move_out_from_slab_middle_A": {"Te": -0.31}}, "structure": {"cell": {"a": 5.358, "b": 5.611, "c": 12.159}, "sites": [["Te", "8c", 0.0205, 0.123, 0.1177], ["O", "8c", 0.139, 0.1697, 0.9715], ["O", "8c", 0.2137, 0.0808, 0.6666]], "relaxed_in": "r²SCAN+rVV10", "starting_structure": "a measured one from the Crystallography Open Database", "slab": {"atoms": 72, "thickness_A": 16.1, "surface_cell": {"a": 5.61, "b": 12.16, "gamma": 90.0}}}, "ground_state": {"method": "r²SCAN+rVV10", "program": "dft", "energy_above_hull_meV_per_atom": 7, "magnetic_order": "none"}, "notes_on_the_results": {"notes": ["Another cut of this face gives 0.55 J/m².", "The remaining notes are on the crystal's structure and ground state.", "The crystal lies 7 meV per atom above another structure of this formula, a measured one (COD 1530871) in space group P4_32_12, whose strongest bonds, judged by their lengths, form a three-dimensional network."]}, "run_times": {"this_property": ["The learned potential PET-OMat, first guess at the structure, which DFT may not use (24 atoms): 10 s on 4 vCPUs (AMD EPYC).", "The learned potential PET-OMat, screening and relaxations of candidate slabs, 5 runs: from 11 s (at most 128 atoms) to 7.8 min (at most 128 atoms, 13 faces) on 16 vCPUs, summing to 21 min.", "r²SCAN+rVV10 relaxation in a fixed cell, 9 runs (cell with vacuum): from 29 s (24 atoms, 9 k-points, 4 steps) to 84 min (216 atoms, 3 k-points, 10 steps) on 16 vCPUs (AMD EPYC), summing to 2.8 h.", "r²SCAN+rVV10 relaxation in a fixed cell (216 atoms, 3 k-points, cell with vacuum, 11 steps): 70 min on 32 vCPUs (AMD EPYC).", "r²SCAN+rVV10 single point, 5 runs: from 31 s (24 atoms, 32 k-points) to 61 s (48 atoms, 3 k-points, cell with vacuum) on 4 vCPUs (AMD EPYC), summing to 3.6 min.", "r²SCAN+rVV10 single point, 11 runs: from 15 s (24 atoms, 52 k-points) to 13 min (144 atoms, 4 k-points, cell with vacuum) on 16 vCPUs (AMD EPYC), summing to 35 min.", "r²SCAN+rVV10 single point, 2 runs (216 atoms, 4 k-points, cell with vacuum): 6.2 to 13 min each on 32 vCPUs (AMD EPYC).", "r²SCAN+rVV10 single point with band energies, 3 runs (cell with vacuum): from 1.8 min (48 atoms, 16 k-points, bands at 28 k-points) to 5.4 min (72 atoms, 8 k-points, bands at 18 k-points) on 16 vCPUs (AMD EPYC), summing to 9.9 min.", "r²SCAN+rVV10 single point with band energies, 2 runs (24 atoms, bands at 1 k-point): 22 s (18 k-points) and 27 s (24 k-points) on 4 vCPUs (AMD EPYC).", "r²SCAN+rVV10 single point with band energies, 2 runs (216 atoms, 4 k-points, bands at 13 k-points, cell with vacuum): 19 to 53 min each on 32 vCPUs (AMD EPYC).", "HSE06 single point with band energies (24 atoms, 24 k-points, bands at 1 k-point): 2.3 min on 16 vCPUs (AMD EPYC).", "HSE06 single point, 3 runs (cell with vacuum): from 1.8 min (24 atoms, 9 k-points) to 8.8 min (48 atoms, 3 k-points) on 16 vCPUs (AMD EPYC), summing to 17 min.", "HSE06 single point, out of memory, 2 runs (144 atoms, 3 k-points, cell with vacuum): 57 to 83 s each on 16 vCPUs (AMD EPYC).", "Together these used 154 vCPU-hours.", "These runs were for 5 cuts of its faces together."]}}